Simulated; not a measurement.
{"material": "HfH₂ on 6H-SiC(000-1)", "family": "contacts to silicon carbide", "design": {"semiconductor": "6H-SiC", "face": "(000-1)", "contact": "HfH2"}, "name": "HfH₂ on 6H-SiC(000-1)", "semiconductor": "6H-SiC", "semiconductor_face": "(000-1)", "contact": "HfH2", "contact_structure": "relaxed from COD 2310961", "contact_space_group": "I4/mmm", "spin": "none, so any magnetic order is left out", "terminating_element": null, "segregated_element": null, "method": "Periodic cells of alternating semiconductor and contact, each with two interfaces and its own orientation of the contact, which takes the strain. The learned potential PET-MAD chose each cell's endings and arrangement. Our DFT code then relaxed all but the semiconductor's middle in r²SCAN (PAW, 480 eV). A barrier joins r²SCAN's Fermi level to the bulk's HSE06 band edges through the electrostatic potential in that middle, with spin–orbit coupling in the valence edge. It is the named face's, and the interface energy is the mean of that face's and the opposite one's. The interface energy is against the bulk semiconductor and the strained contact, whose strain energy is the learned potential's, at the chemical potentials given, which are in the middle of any range that is left free, and against the pure element for any added atoms. That with no reservoir has each cell at the potentials that favour it least, of those that the two crystals allow. A relaxation has settled once its forces are under 0.12 eV/Å and the next step promises under 0.03 eV, or once they are under 0.35 eV/Å and two steps have gained under 0.03 eV.", "check_against_measurements": {"summary": "This method failed its comparison with measurements on such contacts. Against 8 published barriers of cleanly laid or reacted contacts on bare 6H-SiC, it was 0.39 eV off (root mean square), and 0.18 eV too high on average. Seven more, on oxygen-covered 3C-SiC, were 0.71 eV too low. Over all 15, the difference between two contacts was 0.51 eV off, which is worse than the 0.41 eV of predicting none, and had the right sign in only 12 of 23 pairs that differ by 0.2 eV or more. Most compounds, and interface energies, are unchecked. The calculated gaps are 0.11 to 0.14 eV under the measured ones in Hara's thesis (Kyoto University). So these values are this method's, and aren't known to be a real contact's.", "properties": {}}, "notes": ["on this polar face the barrier is rough, as the potential's slope in the semiconductor's middle is followed in a straight line to the face", "every interface is clean and at 0 K; the search lets the outer 3 to 4 Å of each crystal mix, which for a reactive metal can take up most or all of the contact, as that may be only 11 Å thick", "the search is short and can miss the lowest arrangement, and the barriers have no image lowering or band bending", "the k-mesh is shifted to leave out the zone's centre, so states at a band's very edge aren't sampled; a negative barrier means that the Fermi level lies in the band, and its size is rough", "VASP supplied the band edges' small steps from the k-mesh to the true extrema, and the spin–orbit shift", "the search could add or remove outer atoms, so the element that meets the contact needn't be the one that usually ends this face"], "caution": "Some of these results are doubtful; see the notes after them.", "electron_barrier_eV": 1.46, "hole_barrier_eV": 1.45, "hse06_band_gap_eV": 2.91, "interface_energy_J_per_m2": 2.03, "interface_energy_with_no_reservoir_J_per_m2": 2.16, "values_are": "means over the cells", "cells_without_a_result": 0, "barrier_standard_error_eV": 0.14, "barrier_standard_error_is": "from the 0.27 eV by which such a contact's cells usually scatter", "chemical_potentials_against_the_elements_eV": {"Si": -0.36, "C": -0.36, "Hf": -0.8, "H": -0.4}, "cells": [{"contact_face": "(100)", "contact_strains_percent": [0.3, -1.4], "area_angstrom2": 73.8, "formula": "C81H82Hf40Si81", "electron_barrier_eV": 1.63, "hole_barrier_eV": 1.28, "interface_energy_J_per_m2": 1.93, "rough_electron_barrier_at_the_opposite_face_eV": 1.34, "k_mesh": [4, 4, 1], "largest_force_eV_per_angstrom": 0.069, "relaxation_settled": true, "thickest_mixed_layer_angstrom": 0.0, "contact_atoms": 122, "contact_atoms_over_3.6_angstrom_from_the_semiconductors": 90, "structure_from_the_learned_potential": {"lattice_angstrom": [[-7.692, -2.664, 0.0], [4.615, -7.993, 0.0], [1.539, 1.39, 37.435]], "species": ["H", "H", "H", "Hf", "H", "Hf", "H", "H", "Hf", "H", "H", "Hf", "Hf", "H", "H", "H", "H", "H", "H", "H", "H", "H", "H", "Hf", "H", "H", "Hf", "Hf", "Hf", "Hf", "H", "H", "Si", "Si", "Si", "Si", "Si", "Si", "Si", "Si", "Si", "C", "C", "C", "C", "C", "C", "C", "C", "C", "Si", "Si", "Si", "Si", "Si", "Si", "Si", "Si", "Si", "C", "C", "C", "C", "C", "C", "C", "C", "C", "Si", "Si", "Si", "Si", "Si", "Si", "Si", "Si", "Si", "C", "C", "C", "C", "C", "C", "C", "C", "C", "Si", "Si", "Si", "Si", "Si", "Si", "Si", "Si", "Si", "C", "C", "C", "C", "C", "C", "C", "C", "C", "Si", "Si", "Si", "Si", "Si", "Si", "Si", "Si", "Si", "C", "C", "C", "C", "C", "C", "C", "C", "C", "Si", "Si", "Si", "Si", "Si", "Si", "Si", "Si", "Si", "C", "C", "C", "C", "C", "C", "C", "C", "C", "Si", "Si", "Si", "Si", "Si", "Si", "Si", "Si", "Si", "C", "C", "C", "C", "C", "C", "C", "C", "C", "Si", "Si", "Si", "Si", "Si", "Si", "Si", "Si", "Si", "C", "C", "C", "C", "C", "C", "C", "C", "C", "Si", "Si", "Si", "Si", "Si", "Si", "Si", "Si", "Si", "C", "C", "C", "C", "C", "C", "C", "C", "C", "Hf", "Hf", "Hf", "Hf", "Hf", "H", "H", "H", "H", "H", "H", "H", "H", "H", "H", "H", "H", "H", "Hf", "Hf", "H", "H", "H", "H", "H", "H", "Hf", "Hf", "H", "Hf", "H", "H", "H", "H", "H", "Hf", "Hf", "Hf", "Hf", "Hf", "H", "H", "H", "H", "H", "H", "H", "H", "H", "H", "Hf", "Hf", "Hf", "Hf", "Hf", "H", "H", "H", "H", "H", "H", "H", "H", "H", "H", "Hf", "Hf", "Hf", "Hf", "Hf", "H", "H", "H", "H", "H", "H", "H", "H", "H", "H", "Hf", "Hf", "Hf", "Hf", "Hf", "H", "H", "H", "H", "H"], "cartesian_positions_angstrom": [[-3.101, -2.706, -14.686], [-5.292, -5.374, -14.653], [-1.458, -4.024, -14.633], [-1.175, -2.004, -14.659], [0.746, -1.358, -14.639], [-3.395, -4.715, -14.625], [3.674, -7.985, -14.598], [-3.617, -6.738, -14.565], [-2.077, -9.996, -14.596], [-0.153, -9.359, -14.592], [1.951, -6.731, -14.55], [0.009, -7.335, -14.565], [2.128, -4.721, -14.569], [-1.917, -7.98, -14.539], [0.181, -5.318, -14.522], [-1.948, -1.329, -13.041], [-5.768, -2.719, -13.014], [-0.897, -6.629, -12.965], [-2.896, -9.33, -12.982], [-4.255, -4.068, -12.985], [1.01, -8.046, -12.972], [1.147, -4.096, -12.945], [-0.435, -2.609, -12.956], [-6.164, -4.772, -12.896], [2.998, -5.347, -12.887], [-2.727, -5.322, -12.882], [-3.766, -2.099, -12.869], [2.93, -7.341, -12.716], [-0.907, -4.567, -12.699], [-2.847, -7.295, -12.642], [1.509, -6.254, -11.79], [-0.253, -8.92, -11.753], [-4.628, -6.176, -10.479], [-3.076, -3.527, -10.465], [-1.545, -0.872, -10.406], [-6.147, -3.59, -10.414], [-1.522, -6.204, -10.397], [-3.097, -8.901, -10.387], [0.071, -3.507, -10.388], [1.529, -6.215, -10.252], [-0.043, -8.91, -10.237], [-1.516, -4.412, -9.839], [-3.084, -7.092, -9.834], [-3.082, -1.771, -9.766], [-4.579, -4.438, -9.761], [3.064, -7.102, -9.734], [-0.019, -1.757, -9.74], [-0.012, -7.115, -9.751], [1.573, -4.434, -9.751], [-1.579, -9.8, -9.74], [-1.527, -4.43, -7.907], [-3.08, -7.099, -7.904], [-4.602, -4.439, -7.882], [-0.003, -1.77, -7.861], [-3.076, -1.782, -7.858], [1.555, -4.426, -7.859], [-1.557, -9.784, -7.848], [3.076, -7.108, -7.84], [-0.009, -7.103, -7.839], [-3.06, -5.328, -7.277], [-1.54, -2.669, -7.257], [0.004, -5.319, -7.265], [-1.551, -7.994, -7.261], [-4.605, -7.988, -7.254], [1.534, -7.994, -7.244], [-4.617, -2.665, -7.251], [-6.147, -5.319, -7.253], [-0.011, -0.004, -7.23], [-4.614, -2.666, -5.349], [-3.069, -5.329, -5.364], [-1.538, -2.668, -5.351], [-0.002, -0.002, -5.337], [-1.544, -7.992, -5.351], [0.0, -5.323, -5.353], [-6.148, -5.324, -5.352], [1.538, -7.994, -5.342], [-4.61, -7.989, -5.349], [-1.538, -9.769, -4.723], [-4.608, -4.442, -4.727], [-3.076, -1.777, -4.723], [3.075, -7.102, -4.721], [-3.075, -7.102, -4.724], [-1.537, -4.441, -4.725], [0.0, -1.779, -4.722], [-0.003, -7.104, -4.728], [1.54, -4.439, -4.727], [-1.538, -9.77, -2.831], [-4.615, -4.441, -2.831], [-3.077, -1.776, -2.831], [3.077, -7.105, -2.831], [-3.077, -7.105, -2.831], [-1.538, -4.441, -2.831], [0.0, -1.776, -2.831], [0.0, -7.105, -2.831], [1.538, -4.441, -2.831], [-3.077, -8.882, -2.204], [-6.153, -3.553, -2.204], [0.0, -8.882, -2.204], [1.538, -6.217, -2.204], [-4.615, -6.217, -2.204], [-3.077, -3.553, -2.204], [-1.538, -0.888, -2.204], [-1.538, -6.217, -2.204], [0.0, -3.553, -2.204], [-3.077, -8.882, -0.317], [-6.153, -3.553, -0.317], [0.0, -8.882, -0.317], [1.538, -6.217, -0.317], [-4.615, -6.217, -0.317], [-3.077, -3.553, -0.317], [-1.538, -0.888, -0.317], [-1.538, -6.217, -0.317], [0.0, -3.553, -0.317], [-4.615, -2.664, 0.307], [-3.077, -5.329, 0.307], [-1.538, -2.664, 0.307], [0.0, 0.0, 0.307], [-1.538, -7.993, 0.307], [0.0, -5.329, 0.307], [-6.153, -5.329, 0.307], [1.538, -7.993, 0.307], [-4.615, -7.993, 0.307], [-4.615, -2.664, 2.2], [-3.077, -5.329, 2.2], [-1.538, -2.664, 2.2], [0.0, 0.0, 2.2], [-1.538, -7.993, 2.2], [0.0, -5.329, 2.2], [-6.153, -5.329, 2.2], [1.538, -7.993, 2.2], [-4.615, -7.993, 2.2], [-3.077, -8.882, 2.831], [-6.153, -3.553, 2.831], [0.0, -8.882, 2.831], [1.538, -6.217, 2.831], [-4.615, -6.217, 2.831], [-3.077, -3.553, 2.831], [-1.538, -0.888, 2.831], [-1.538, -6.217, 2.831], [0.0, -3.553, 2.831], [-3.076, -8.886, 4.722], [-6.151, -3.55, 4.721], [-0.003, -8.881, 4.723], [1.535, -6.219, 4.724], [-4.616, -6.22, 4.724], [-3.078, -3.558, 4.722], [-1.542, -0.893, 4.72], [-1.534, -6.22, 4.722], [0.005, -3.553, 4.719], [-1.536, -9.769, 5.358], [-4.62, -4.443, 5.348], [-3.085, -1.779, 5.342], [3.072, -7.111, 5.342], [-3.072, -7.111, 5.342], [-1.53, -4.442, 5.34], [0.003, -1.774, 5.341], [0.001, -7.108, 5.364], [1.537, -4.445, 5.353], [3.066, -7.111, 7.226], [-1.525, -4.44, 7.226], [-3.071, -7.11, 7.229], [0.007, -1.772, 7.228], [-3.099, -1.783, 7.231], [-4.63, -4.447, 7.244], [1.536, -4.449, 7.25], [-1.527, -9.769, 7.257], [0.009, -7.112, 7.268], [-3.069, -5.324, 7.802], [-1.545, -2.647, 7.805], [-4.606, -8.003, 7.837], [-3.082, -10.644, 7.84], [1.522, -2.681, 7.872], [1.546, -8.014, 7.877], [-1.536, -7.992, 7.885], [0.003, -5.339, 7.887], [-4.622, -2.682, 7.886], [-1.553, -2.598, 9.673], [-3.034, -5.278, 9.68], [-3.119, -10.599, 9.719], [-4.561, -7.994, 9.733], [-1.585, -7.942, 9.796], [1.505, -2.693, 9.8], [1.57, -8.059, 9.8], [-0.025, -5.31, 9.812], [-4.62, -2.747, 9.825], [-1.535, -4.345, 10.324], [-3.085, -7.016, 10.369], [-4.624, -4.539, 10.369], [-0.032, -1.726, 10.374], [1.594, -4.493, 10.416], [-1.545, -9.784, 10.432], [0.049, -7.143, 10.442], [3.06, -7.088, 10.459], [-3.112, -1.844, 10.471], [-4.212, -6.0, 12.092], [1.574, -6.089, 12.1], [-0.388, -8.753, 12.181], [-1.822, -3.281, 12.29], [-7.309, -3.236, 12.312], [-4.276, -7.998, 12.483], [1.441, -8.049, 12.509], [-2.153, -5.321, 12.536], [-5.362, -2.729, 12.557], [-1.499, -1.278, 12.582], [-2.392, -9.258, 12.586], [0.11, -2.648, 12.607], [-3.688, -4.028, 12.622], [-0.278, -6.747, 12.678], [1.78, -4.092, 12.732], [-3.19, -6.602, 14.032], [-1.412, -7.998, 14.077], [2.39, -6.606, 14.071], [-3.353, -8.609, 14.115], [-1.243, -5.979, 14.125], [-1.012, -3.96, 14.126], [4.131, -7.965, 14.132], [-6.516, -3.948, 14.14], [-4.85, -5.324, 14.124], [0.281, -9.287, 14.124], [0.689, -5.332, 14.121], [2.222, -8.631, 14.18], [-4.567, -3.324, 14.184], [-2.661, -2.648, 14.178], [0.91, -3.311, 14.205], [1.794, -3.978, 15.927], [-0.368, -6.627, 15.892], [-1.584, -1.299, 15.933], [-2.521, -9.278, 15.884], [-3.741, -3.978, 15.932], [1.552, -5.98, 15.85], [-0.6, -8.628, 15.852], [-1.83, -3.31, 15.894], [0.334, -0.628, 15.89], [-3.982, -5.984, 15.848], [1.324, -7.981, 15.901], [-5.441, -2.641, 15.917], [-2.066, -5.318, 15.908], [0.083, -2.634, 15.953], [-4.22, -7.988, 15.884], [-6.511, -3.963, 17.622], [-0.966, -3.966, 17.628], [2.396, -6.618, 17.615], [-3.133, -6.621, 17.609], [0.24, -9.282, 17.612], [0.956, -3.311, 17.642], [-1.208, -5.972, 17.625], [2.162, -8.627, 17.633], [-3.373, -8.628, 17.619], [-4.592, -3.304, 17.632], [0.718, -5.322, 17.615], [-1.446, -7.979, 17.606], [-2.67, -2.645, 17.63], [4.089, -7.973, 17.62], [-4.811, -5.32, 17.616], [-2.529, -9.279, 19.359], [-1.592, -1.296, 19.35], [1.801, -3.959, 19.371], [-3.732, -3.964, 19.346], [-0.371, -6.613, 19.372], [0.328, -0.635, 19.341], [-1.81, -3.309, 19.35], [1.554, -5.964, 19.36], [-3.967, -5.973, 19.356], [-0.609, -8.622, 19.35], [0.112, -2.65, 19.368], [-2.041, -5.32, 19.37], [1.316, -7.97, 19.355], [-4.21, -7.981, 19.363], [-5.442, -2.64, 19.348], [-3.136, -6.614, 21.109], [2.406, -6.614, 21.095], [-6.497, -3.97, 21.039], [0.266, -9.288, 21.059], [-0.974, -3.965, 21.076], [-3.366, -8.616, 21.111], [2.179, -8.62, 21.077], [0.949, -3.314, 21.114], [-4.582, -3.307, 21.064], [-1.212, -5.969, 21.13], [4.099, -7.956, 21.05], [-2.664, -2.64, 21.058], [0.71, -5.314, 21.106], [-4.822, -5.323, 21.094], [-1.44, -7.971, 21.092]]}, "structure_relaxed_in_r2scan": {"lattice_angstrom": [[-7.692, -2.664, 0.0], [4.615, -7.993, 0.0], [1.411, 1.454, 37.698]], "species": ["H", "H", "H", "Hf", "H", "Hf", "H", "H", "Hf", "H", "H", "Hf", "Hf", "H", "H", "H", "H", "H", "H", "H", "H", "H", "H", "Hf", "H", "H", "Hf", "Hf", "Hf", "Hf", "H", "H", "Si", "Si", "Si", "Si", "Si", "Si", "Si", "Si", "Si", "C", "C", "C", "C", "C", "C", "C", "C", "C", "Si", "Si", "Si", "Si", "Si", "Si", "Si", "Si", "Si", "C", "C", "C", "C", "C", "C", "C", "C", "C", "Si", "Si", "Si", "Si", "Si", "Si", "Si", "Si", "Si", "C", "C", "C", "C", "C", "C", "C", "C", "C", "Si", "Si", "Si", "Si", "Si", "Si", "Si", "Si", "Si", "C", "C", "C", "C", "C", "C", "C", "C", "C", "Si", "Si", "Si", "Si", "Si", "Si", "Si", "Si", "Si", "C", "C", "C", "C", "C", "C", "C", "C", "C", "Si", "Si", "Si", "Si", "Si", "Si", "Si", "Si", "Si", "C", "C", "C", "C", "C", "C", "C", "C", "C", "Si", "Si", "Si", "Si", "Si", "Si", "Si", "Si", "Si", "C", "C", "C", "C", "C", "C", "C", "C", "C", "Si", "Si", "Si", "Si", "Si", "Si", "Si", "Si", "Si", "C", "C", "C", "C", "C", "C", "C", "C", "C", "Si", "Si", "Si", "Si", "Si", "Si", "Si", "Si", "Si", "C", "C", "C", "C", "C", "C", "C", "C", "C", "Hf", "Hf", "Hf", "Hf", "Hf", "H", "H", "H", "H", "H", "H", "H", "H", "H", "H", "H", "H", "H", "Hf", "Hf", "H", "H", "H", "H", "H", "H", "Hf", "Hf", "H", "Hf", "H", "H", "H", "H", "H", "Hf", "Hf", "Hf", "Hf", "Hf", "H", "H", "H", "H", "H", "H", "H", "H", "H", "H", "Hf", "Hf", "Hf", "Hf", "Hf", "H", "H", "H", "H", "H", "H", "H", "H", "H", "H", "Hf", "Hf", "Hf", "Hf", "Hf", "H", "H", "H", "H", "H", "H", "H", "H", "H", "H", "Hf", "Hf", "Hf", "Hf", "Hf", "H", "H", "H", "H", "H"], "cartesian_positions_angstrom": [[-2.989, -2.773, -14.841], [-5.185, -5.444, -14.805], [-1.333, -4.103, -14.827], [-1.056, -2.084, -14.802], [0.874, -1.436, -14.778], [-3.26, -4.796, -14.81], [3.77, -8.063, -14.764], [-3.495, -6.808, -14.739], [-1.982, -10.064, -14.72], [-0.062, -9.427, -14.735], [2.046, -6.791, -14.724], [0.082, -7.414, -14.702], [2.246, -4.785, -14.75], [-1.834, -8.058, -14.715], [0.297, -5.407, -14.699], [-1.839, -1.422, -13.178], [-5.673, -2.77, -13.134], [-0.818, -6.768, -13.09], [-2.799, -9.32, -13.13], [-4.119, -4.148, -13.185], [1.106, -8.12, -13.149], [1.317, -4.174, -13.131], [-0.263, -2.736, -13.162], [-6.017, -4.836, -12.96], [3.061, -5.43, -13.091], [-2.526, -5.366, -13.124], [-3.667, -2.197, -12.996], [3.036, -7.422, -12.908], [-0.681, -4.7, -12.966], [-2.852, -7.282, -12.726], [1.613, -6.327, -11.811], [-0.097, -8.984, -11.79], [-4.63, -6.167, -10.495], [-3.1, -3.494, -10.469], [-1.564, -0.856, -10.427], [-6.127, -3.628, -10.47], [-1.505, -6.156, -10.448], [-3.121, -8.934, -10.427], [0.037, -3.556, -10.448], [1.57, -6.234, -10.269], [-0.014, -8.918, -10.262], [-1.546, -4.4, -9.784], [-3.062, -7.104, -9.866], [-3.078, -1.751, -9.702], [-4.579, -4.435, -9.735], [3.073, -7.108, -9.667], [-0.021, -1.778, -9.786], [-0.0, -7.111, -9.779], [1.565, -4.449, -9.769], [-1.565, -9.811, -9.793], [-1.543, -4.426, -7.892], [-3.071, -7.104, -7.916], [-4.598, -4.442, -7.879], [-0.011, -1.783, -7.894], [-3.074, -1.774, -7.837], [1.55, -4.434, -7.877], [-1.554, -9.795, -7.884], [3.08, -7.109, -7.812], [-0.006, -7.104, -7.86], [-3.064, -5.34, -7.259], [-1.538, -2.666, -7.235], [-0.001, -5.323, -7.263], [-1.545, -8.004, -7.271], [-4.6, -7.982, -7.248], [1.529, -7.988, -7.22], [-4.62, -2.666, -7.241], [-6.151, -5.325, -7.261], [0.001, -0.015, -7.235], [-4.619, -2.666, -5.35], [-3.074, -5.335, -5.359], [-1.537, -2.666, -5.347], [0.003, -0.007, -5.345], [-1.544, -7.996, -5.36], [-0.002, -5.326, -5.359], [-6.155, -5.329, -5.361], [1.533, -7.991, -5.337], [-4.611, -7.986, -5.352], [-1.54, -9.769, -4.72], [-4.614, -4.445, -4.725], [-3.077, -1.777, -4.717], [3.079, -7.103, -4.72], [-3.075, -7.107, -4.72], [-1.539, -4.442, -4.722], [0.001, -1.78, -4.716], [-0.006, -7.103, -4.722], [1.537, -4.441, -4.724], [-1.538, -9.77, -2.831], [-4.615, -4.441, -2.831], [-3.077, -1.776, -2.831], [3.077, -7.105, -2.831], [-3.077, -7.105, -2.831], [-1.538, -4.441, -2.831], [0.0, -1.776, -2.831], [0.0, -7.105, -2.831], [1.538, -4.441, -2.831], [-3.077, -8.882, -2.204], [-6.153, -3.553, -2.204], [0.0, -8.882, -2.204], [1.538, -6.217, -2.204], [-4.615, -6.217, -2.204], [-3.077, -3.553, -2.204], [-1.538, -0.888, -2.204], [-1.538, -6.217, -2.204], [0.0, -3.553, -2.204], [-3.077, -8.882, -0.317], [-6.153, -3.553, -0.317], [0.0, -8.882, -0.317], [1.538, -6.217, -0.317], [-4.615, -6.217, -0.317], [-3.077, -3.553, -0.317], [-1.538, -0.888, -0.317], [-1.538, -6.217, -0.317], [0.0, -3.553, -0.317], [-4.615, -2.664, 0.307], [-3.077, -5.329, 0.307], [-1.538, -2.664, 0.307], [0.0, 0.0, 0.307], [-1.538, -7.993, 0.307], [0.0, -5.329, 0.307], [-6.153, -5.329, 0.307], [1.538, -7.993, 0.307], [-4.615, -7.993, 0.307], [-4.615, -2.664, 2.2], [-3.077, -5.329, 2.2], [-1.538, -2.664, 2.2], [0.0, 0.0, 2.2], [-1.538, -7.993, 2.2], [0.0, -5.329, 2.2], [-6.153, -5.329, 2.2], [1.538, -7.993, 2.2], [-4.615, -7.993, 2.2], [-3.077, -8.882, 2.831], [-6.153, -3.553, 2.831], [0.0, -8.882, 2.831], [1.538, -6.217, 2.831], [-4.615, -6.217, 2.831], [-3.077, -3.553, 2.831], [-1.538, -0.888, 2.831], [-1.538, -6.217, 2.831], [0.0, -3.553, 2.831], [-3.076, -8.885, 4.72], [-6.152, -3.548, 4.719], [-0.002, -8.879, 4.722], [1.535, -6.217, 4.723], [-4.616, -6.219, 4.723], [-3.08, -3.556, 4.721], [-1.54, -0.89, 4.719], [-1.534, -6.218, 4.72], [0.004, -3.55, 4.717], [-1.537, -9.765, 5.359], [-4.622, -4.442, 5.347], [-3.083, -1.779, 5.34], [3.074, -7.109, 5.342], [-3.071, -7.109, 5.341], [-1.53, -4.44, 5.339], [0.004, -1.771, 5.342], [-0.0, -7.105, 5.363], [1.536, -4.441, 5.352], [3.068, -7.109, 7.228], [-1.525, -4.436, 7.222], [-3.069, -7.107, 7.227], [0.007, -1.767, 7.229], [-3.094, -1.779, 7.228], [-4.631, -4.44, 7.24], [1.534, -4.442, 7.248], [-1.527, -9.767, 7.257], [0.007, -7.111, 7.265], [-3.07, -5.318, 7.798], [-1.54, -2.644, 7.81], [-4.609, -7.998, 7.829], [-3.078, -10.641, 7.86], [1.521, -2.674, 7.878], [1.543, -8.011, 7.873], [-1.534, -7.992, 7.899], [0.003, -5.337, 7.896], [-4.62, -2.678, 7.889], [-1.55, -2.603, 9.675], [-3.039, -5.282, 9.666], [-3.127, -10.591, 9.742], [-4.574, -7.981, 9.715], [-1.584, -7.943, 9.809], [1.516, -2.686, 9.803], [1.565, -8.05, 9.787], [-0.028, -5.309, 9.818], [-4.61, -2.732, 9.82], [-1.546, -4.352, 10.338], [-3.094, -7.017, 10.362], [-4.612, -4.527, 10.382], [-0.031, -1.728, 10.399], [1.589, -4.485, 10.422], [-1.539, -9.784, 10.465], [0.05, -7.141, 10.462], [3.042, -7.066, 10.433], [-3.095, -1.835, 10.456], [-4.155, -5.952, 12.115], [1.589, -6.053, 12.101], [-0.421, -8.723, 12.231], [-1.835, -3.248, 12.287], [-7.277, -3.274, 12.329], [-4.249, -7.977, 12.552], [1.416, -8.016, 12.591], [-2.139, -5.326, 12.596], [-5.37, -2.698, 12.639], [-1.499, -1.258, 12.621], [-2.421, -9.259, 12.632], [0.102, -2.672, 12.634], [-3.693, -3.988, 12.661], [-0.3, -6.713, 12.702], [1.81, -4.062, 12.75], [-3.161, -6.616, 14.156], [-1.395, -7.997, 14.156], [2.406, -6.607, 14.143], [-3.336, -8.627, 14.189], [-1.214, -5.979, 14.192], [-1.013, -3.961, 14.201], [4.15, -7.976, 14.189], [-6.525, -3.95, 14.234], [-4.828, -5.321, 14.221], [0.274, -9.283, 14.209], [0.718, -5.328, 14.209], [2.226, -8.637, 14.232], [-4.574, -3.317, 14.245], [-2.653, -2.646, 14.248], [0.918, -3.306, 14.235], [1.807, -3.978, 15.99], [-0.347, -6.63, 15.967], [-1.584, -1.304, 16.011], [-2.507, -9.282, 15.971], [-3.731, -3.983, 16.012], [1.572, -5.977, 15.937], [-0.589, -8.626, 15.954], [-1.819, -3.317, 15.966], [0.326, -0.624, 15.976], [-3.966, -5.99, 15.938], [1.329, -7.978, 15.979], [-5.442, -2.64, 15.999], [-2.055, -5.314, 15.985], [0.092, -2.631, 16.012], [-4.211, -7.981, 15.965], [-6.511, -3.963, 17.712], [-0.959, -3.971, 17.706], [2.404, -6.623, 17.704], [-3.118, -6.63, 17.697], [0.243, -9.291, 17.707], [0.963, -3.313, 17.704], [-1.19, -5.98, 17.701], [2.156, -8.628, 17.716], [-3.37, -8.632, 17.701], [-4.593, -3.309, 17.712], [0.726, -5.319, 17.697], [-1.446, -7.982, 17.703], [-2.674, -2.65, 17.711], [4.077, -7.974, 17.713], [-4.81, -5.321, 17.702], [-2.533, -9.293, 19.454], [-1.603, -1.299, 19.451], [1.804, -3.971, 19.441], [-3.736, -3.975, 19.439], [-0.369, -6.632, 19.452], [0.314, -0.638, 19.446], [-1.813, -3.314, 19.439], [1.548, -5.968, 19.453], [-3.962, -5.983, 19.441], [-0.617, -8.634, 19.458], [0.103, -2.647, 19.446], [-2.048, -5.318, 19.445], [1.303, -7.973, 19.451], [-4.221, -7.982, 19.448], [-5.454, -2.649, 19.445], [-3.14, -6.629, 21.189], [2.388, -6.617, 21.202], [-6.509, -3.979, 21.14], [0.242, -9.302, 21.178], [-0.975, -3.98, 21.148], [-3.387, -8.619, 21.202], [2.148, -8.613, 21.194], [0.945, -3.327, 21.182], [-4.592, -3.32, 21.179], [-1.22, -5.985, 21.208], [4.074, -7.964, 21.16], [-2.681, -2.638, 21.142], [0.697, -5.323, 21.195], [-4.834, -5.324, 21.162], [-1.461, -7.986, 21.197]]}}, {"contact_face": "(101)", "contact_strains_percent": [3.4, -6.9], "area_angstrom2": 73.8, "formula": "C81H69Hf32Si81", "electron_barrier_eV": 1.13, "hole_barrier_eV": 1.78, "interface_energy_J_per_m2": 2.04, "rough_electron_barrier_at_the_opposite_face_eV": 0.14, "k_mesh": [4, 4, 1], "largest_force_eV_per_angstrom": 0.064, "relaxation_settled": true, "thickest_mixed_layer_angstrom": 0.0, "contact_atoms": 101, "contact_atoms_over_3.6_angstrom_from_the_semiconductors": 72, "structure_from_the_learned_potential": {"lattice_angstrom": [[-7.692, -2.664, 0.0], [4.615, -7.993, 0.0], [0.336, -2.545, 34.867]], "species": ["H", "H", "H", "H", "H", "H", "H", "Hf", "Hf", "Hf", "Hf", "Hf", "Hf", "Hf", "Hf", "H", "H", "H", "H", "H", "H", "H", "H", "H", "H", "H", "H", "H", "H", "H", "H", "H", "H", "Si", "Si", "Si", "Si", "Si", "Si", "Si", "Si", "Si", "C", "C", "C", "C", "C", "C", "C", "C", "C", "Si", "Si", "Si", "Si", "Si", "Si", "Si", "Si", "Si", "C", "C", "C", "C", "C", "C", "C", "C", "C", "Si", "Si", "Si", "Si", "Si", "Si", "Si", "Si", "Si", "C", "C", "C", "C", "C", "C", "C", "C", "C", "Si", "Si", "Si", "Si", "Si", "Si", "Si", "Si", "Si", "C", "C", "C", "C", "C", "C", "C", "C", "C", "Si", "Si", "Si", "Si", "Si", "Si", "Si", "Si", "Si", "C", "C", "C", "C", "C", "C", "C", "C", "C", "Si", "Si", "Si", "Si", "Si", "Si", "Si", "Si", "Si", "C", "C", "C", "C", "C", "C", "C", "C", "C", "Si", "Si", "Si", "Si", "Si", "Si", "Si", "Si", "Si", "C", "C", "C", "C", "C", "C", "C", "C", "C", "Si", "Si", "Si", "Si", "Si", "Si", "Si", "Si", "Si", "C", "C", "C", "C", "C", "C", "C", "C", "C", "Si", "Si", "Si", "Si", "Si", "Si", "Si", "Si", "Si", "C", "C", "C", "C", "C", "C", "C", "C", "C", "H", "H", "H", "Hf", "Hf", "H", "Hf", "Hf", "Hf", "Hf", "Hf", "Hf", "H", "H", "H", "H", "H", "H", "H", "H", "H", "H", "H", "H", "H", "H", "H", "H", "Hf", "Hf", "Hf", "Hf", "Hf", "Hf", "Hf", "Hf", "H", "H", "H", "H", "H", "H", "H", "H", "H", "H", "H", "H", "H", "H", "H", "H", "Hf", "Hf", "Hf", "Hf", "Hf", "Hf", "Hf", "Hf", "H", "H", "H", "H", "H", "H", "H", "H"], "cartesian_positions_angstrom": [[0.267, -0.482, -14.999], [-4.341, -4.434, -14.814], [1.124, -3.821, -14.85], [-3.505, -7.787, -14.85], [-1.18, -5.715, -14.816], [-0.422, -9.12, -14.804], [1.963, -7.178, -14.812], [-4.685, -6.311, -14.122], [-0.141, -2.394, -14.16], [0.764, -5.691, -14.147], [-2.454, -4.201, -14.086], [-1.624, -7.557, -14.155], [-5.636, -3.023, -14.071], [1.457, -9.012, -14.062], [3.84, -6.975, -14.066], [-0.547, -4.252, -13.472], [-5.959, -4.903, -13.43], [-2.846, -6.098, -13.42], [0.237, -7.469, -13.411], [-3.821, -2.79, -13.389], [-1.976, -9.364, -13.385], [2.611, -5.48, -13.384], [-1.884, -2.406, -13.265], [0.128, -0.612, -13.171], [-1.746, -0.753, -11.863], [-1.457, -6.404, -11.851], [0.148, -8.89, -11.842], [0.028, -3.368, -11.85], [-3.224, -8.966, -11.867], [-4.642, -6.238, -11.897], [-2.942, -3.749, -11.849], [-5.904, -3.412, -11.866], [1.321, -6.13, -11.849], [-1.575, -0.863, -10.356], [0.006, -3.508, -10.352], [-1.522, -6.258, -10.343], [0.025, -8.89, -10.332], [-3.043, -3.595, -10.34], [-6.114, -3.521, -10.356], [-3.115, -8.898, -10.346], [-4.622, -6.222, -10.358], [1.491, -6.193, -10.333], [0.006, -1.724, -9.812], [-1.503, -4.464, -9.784], [-3.068, -1.815, -9.77], [-1.543, -9.749, -9.79], [-3.089, -7.114, -9.797], [3.034, -7.087, -9.767], [1.53, -4.417, -9.778], [-4.603, -4.45, -9.785], [0.003, -7.124, -9.738], [0.001, -1.757, -7.874], [-1.523, -4.448, -7.861], [-3.071, -1.79, -7.856], [-1.541, -9.763, -7.861], [-3.081, -7.107, -7.863], [3.062, -7.1, -7.852], [-4.612, -4.443, -7.861], [1.536, -4.432, -7.856], [0.002, -7.114, -7.838], [-1.526, -2.668, -7.264], [4.61, -7.982, -7.26], [-4.618, -2.667, -7.26], [-3.072, -5.33, -7.264], [1.535, -2.654, -7.264], [3.072, -5.322, -7.255], [1.539, -8.006, -7.248], [-1.544, -7.993, -7.252], [0.008, -5.333, -7.25], [-4.615, -2.666, -5.347], [-3.074, -5.328, -5.349], [-1.534, -2.665, -5.35], [-0.0, 0.003, -5.347], [-1.54, -7.993, -5.343], [0.003, -5.329, -5.343], [-6.154, -5.325, -5.349], [1.54, -7.997, -5.342], [-4.616, -7.99, -5.344], [-1.538, -9.77, -4.727], [-4.614, -4.442, -4.729], [-3.075, -1.78, -4.728], [3.077, -7.103, -4.727], [-3.077, -7.103, -4.726], [-1.536, -4.441, -4.728], [0.0, -1.774, -4.728], [0.001, -7.107, -4.726], [1.538, -4.437, -4.726], [-1.538, -9.77, -2.831], [-4.615, -4.441, -2.831], [-3.077, -1.776, -2.831], [3.077, -7.105, -2.831], [-3.077, -7.105, -2.831], [-1.538, -4.441, -2.831], [0.0, -1.776, -2.831], [0.0, -7.105, -2.831], [1.538, -4.441, -2.831], [-3.077, -8.882, -2.204], [-6.153, -3.553, -2.204], [0.0, -8.882, -2.204], [1.538, -6.217, -2.204], [-4.615, -6.217, -2.204], [-3.077, -3.553, -2.204], [-1.538, -0.888, -2.204], [-1.538, -6.217, -2.204], [0.0, -3.553, -2.204], [-3.077, -8.882, -0.317], [-6.153, -3.553, -0.317], [0.0, -8.882, -0.317], [1.538, -6.217, -0.317], [-4.615, -6.217, -0.317], [-3.077, -3.553, -0.317], [-1.538, -0.888, -0.317], [-1.538, -6.217, -0.317], [0.0, -3.553, -0.317], [-4.615, -2.664, 0.307], [-3.077, -5.329, 0.307], [-1.538, -2.664, 0.307], [0.0, 0.0, 0.307], [-1.538, -7.993, 0.307], [0.0, -5.329, 0.307], [-6.153, -5.329, 0.307], [1.538, -7.993, 0.307], [-4.615, -7.993, 0.307], [-4.615, -2.664, 2.2], [-3.077, -5.329, 2.2], [-1.538, -2.664, 2.2], [0.0, 0.0, 2.2], [-1.538, -7.993, 2.2], [0.0, -5.329, 2.2], [-6.153, -5.329, 2.2], [1.538, -7.993, 2.2], [-4.615, -7.993, 2.2], [-3.077, -8.882, 2.831], [-6.153, -3.553, 2.831], [0.0, -8.882, 2.831], [1.538, -6.217, 2.831], [-4.615, -6.217, 2.831], [-3.077, -3.553, 2.831], [-1.538, -0.888, 2.831], [-1.538, -6.217, 2.831], [0.0, -3.553, 2.831], [-3.074, -8.884, 4.716], [-6.154, -3.554, 4.72], [0.001, -8.883, 4.722], [1.538, -6.221, 4.717], [-4.616, -6.218, 4.717], [-3.076, -3.555, 4.718], [-1.537, -0.892, 4.716], [-1.538, -6.22, 4.719], [-0.003, -3.554, 4.718], [-1.538, -9.774, 5.349], [-4.614, -4.442, 5.35], [-3.072, -1.782, 5.348], [3.079, -7.108, 5.341], [-3.08, -7.106, 5.342], [-1.539, -4.442, 5.355], [-0.002, -1.781, 5.354], [0.001, -7.104, 5.352], [1.534, -4.442, 5.346], [3.077, -7.12, 7.219], [1.526, -4.442, 7.224], [-3.074, -7.107, 7.223], [-3.069, -1.783, 7.231], [-0.004, -1.779, 7.238], [-4.604, -4.434, 7.234], [-1.54, -4.446, 7.241], [-1.539, -9.767, 7.237], [-0.004, -7.11, 7.242], [-1.55, -7.991, 7.838], [3.062, -5.336, 7.837], [1.549, -8.007, 7.842], [-6.147, -5.328, 7.852], [-0.006, -0.012, 7.86], [-4.6, -2.657, 7.86], [-3.074, -5.334, 7.868], [-0.006, -5.319, 7.876], [-1.535, -2.676, 7.896], [-4.619, -7.996, 9.7], [-6.142, -5.322, 9.72], [1.553, -7.989, 9.728], [-1.545, -7.998, 9.74], [-3.118, -5.352, 9.763], [-4.645, -2.62, 9.754], [-3.04, -10.633, 9.766], [-0.004, -5.377, 9.777], [-1.518, -2.696, 9.803], [0.012, -7.145, 10.3], [-1.539, -9.742, 10.33], [-3.106, -7.139, 10.388], [-4.608, -4.402, 10.39], [3.081, -7.114, 10.418], [0.04, -1.803, 10.461], [1.525, -4.417, 10.472], [-3.046, -1.74, 10.477], [-1.594, -4.488, 10.519], [-1.406, -7.876, 12.105], [-4.433, -6.419, 12.236], [0.969, -5.912, 12.253], [-3.273, -3.244, 12.216], [-1.184, -0.932, 12.225], [-5.219, -3.148, 12.338], [2.867, -5.641, 12.341], [-5.75, -4.99, 12.403], [0.458, -7.736, 12.452], [-0.227, -4.321, 12.437], [-2.522, -6.326, 12.486], [-1.865, -9.686, 12.557], [-1.477, -2.799, 13.026], [2.333, -7.468, 13.125], [-7.058, -3.548, 13.141], [-4.569, -1.575, 13.179], [-3.053, -8.14, 13.228], [-0.676, -6.175, 13.227], [-3.852, -4.877, 13.21], [1.588, -4.158, 13.234], [-3.345, -3.077, 14.375], [-1.041, -1.076, 14.367], [2.84, -5.713, 14.452], [-5.63, -5.057, 14.478], [-0.228, -4.44, 14.482], [-2.549, -6.397, 14.542], [0.52, -7.727, 14.529], [-1.78, -9.74, 14.611], [-0.682, -6.253, 15.257], [1.63, -4.248, 15.218], [-3.769, -4.884, 15.218], [0.104, -9.582, 15.219], [2.412, -7.579, 15.157], [-3.007, -8.226, 15.258], [-1.468, -2.926, 15.116], [-6.874, -3.599, 15.198], [-1.885, -4.748, 15.935], [0.391, -2.779, 15.885], [-4.986, -3.422, 15.932], [-1.114, -8.1, 15.962], [1.212, -6.101, 15.921], [-4.194, -6.731, 15.952], [-2.629, -1.433, 15.891], [-3.431, -10.094, 15.92], [-0.567, -6.356, 17.28], [1.744, -4.364, 17.251], [-3.641, -5.018, 17.279], [0.203, -9.686, 17.261], [2.511, -7.706, 17.217], [-2.878, -8.349, 17.281], [-1.345, -3.052, 17.212], [-6.72, -3.692, 17.238], [-1.777, -4.87, 18.02], [0.528, -2.877, 17.922], [-4.849, -3.542, 17.98], [-1.004, -8.193, 17.99], [1.319, -6.219, 17.951], [-4.089, -6.857, 17.99], [-2.521, -1.564, 17.95], [-3.317, -10.208, 17.951], [-2.962, -3.404, 18.759], [-0.646, -1.403, 18.704], [-1.435, -10.05, 18.704], [-2.209, -6.707, 18.743], [0.106, -4.736, 18.681], [-5.296, -5.382, 18.705], [0.896, -8.064, 18.688], [-4.501, -8.721, 18.696]]}, "structure_relaxed_in_r2scan": {"lattice_angstrom": [[-7.692, -2.664, 0.0], [4.615, -7.993, 0.0], [0.428, -2.526, 35.589]], "species": ["H", "H", "H", "H", "H", "H", "H", "Hf", "Hf", "Hf", "Hf", "Hf", "Hf", "Hf", "Hf", "H", "H", "H", "H", "H", "H", "H", "H", "H", "H", "H", "H", "H", "H", "H", "H", "H", "H", "Si", "Si", "Si", "Si", "Si", "Si", "Si", "Si", "Si", "C", "C", "C", "C", "C", "C", "C", "C", "C", "Si", "Si", "Si", "Si", "Si", "Si", "Si", "Si", "Si", "C", "C", "C", "C", "C", "C", "C", "C", "C", "Si", "Si", "Si", "Si", "Si", "Si", "Si", "Si", "Si", "C", "C", "C", "C", "C", "C", "C", "C", "C", "Si", "Si", "Si", "Si", "Si", "Si", "Si", "Si", "Si", "C", "C", "C", "C", "C", "C", "C", "C", "C", "Si", "Si", "Si", "Si", "Si", "Si", "Si", "Si", "Si", "C", "C", "C", "C", "C", "C", "C", "C", "C", "Si", "Si", "Si", "Si", "Si", "Si", "Si", "Si", "Si", "C", "C", "C", "C", "C", "C", "C", "C", "C", "Si", "Si", "Si", "Si", "Si", "Si", "Si", "Si", "Si", "C", "C", "C", "C", "C", "C", "C", "C", "C", "Si", "Si", "Si", "Si", "Si", "Si", "Si", "Si", "Si", "C", "C", "C", "C", "C", "C", "C", "C", "C", "Si", "Si", "Si", "Si", "Si", "Si", "Si", "Si", "Si", "C", "C", "C", "C", "C", "C", "C", "C", "C", "H", "H", "H", "Hf", "Hf", "H", "Hf", "Hf", "Hf", "Hf", "Hf", "Hf", "H", "H", "H", "H", "H", "H", "H", "H", "H", "H", "H", "H", "H", "H", "H", "H", "Hf", "Hf", "Hf", "Hf", "Hf", "Hf", "Hf", "Hf", "H", "H", "H", "H", "H", "H", "H", "H", "H", "H", "H", "H", "H", "H", "H", "H", "Hf", "Hf", "Hf", "Hf", "Hf", "Hf", "Hf", "Hf", "H", "H", "H", "H", "H", "H", "H", "H"], "cartesian_positions_angstrom": [[0.387, -0.427, -15.58], [-4.225, -4.416, -15.529], [1.154, -3.74, -15.555], [-3.444, -7.707, -15.541], [-1.155, -5.717, -15.525], [-0.351, -9.062, -15.523], [1.944, -7.111, -15.564], [-4.655, -6.25, -14.843], [-0.062, -2.269, -14.869], [0.772, -5.604, -14.881], [-2.331, -4.199, -14.825], [-1.547, -7.567, -14.85], [-5.416, -2.914, -14.887], [1.565, -8.97, -14.838], [3.849, -6.904, -14.923], [-0.432, -4.164, -14.052], [-5.866, -4.758, -14.045], [-2.787, -6.088, -14.015], [0.31, -7.416, -14.01], [-3.691, -2.764, -13.97], [-2.005, -9.419, -14.034], [2.618, -5.442, -14.026], [-1.808, -2.473, -13.973], [-1.164, -0.636, -14.033], [-1.559, -0.889, -11.845], [-1.518, -6.227, -11.859], [0.006, -8.89, -11.856], [0.005, -3.533, -11.854], [-3.092, -8.881, -11.862], [-4.62, -6.217, -11.88], [-3.053, -3.58, -11.859], [-6.159, -3.53, -11.866], [1.522, -6.221, -11.861], [-1.544, -0.888, -10.355], [0.0, -3.547, -10.361], [-1.534, -6.223, -10.363], [0.001, -8.884, -10.359], [-3.069, -3.56, -10.361], [-6.154, -3.547, -10.366], [-3.082, -8.884, -10.365], [-4.616, -6.219, -10.375], [1.532, -6.216, -10.365], [0.0, -1.771, -9.752], [-1.533, -4.445, -9.751], [-3.078, -1.783, -9.75], [-1.541, -9.768, -9.754], [-3.079, -7.106, -9.76], [3.072, -7.104, -9.751], [1.538, -4.439, -9.758], [-4.616, -4.443, -9.764], [0.001, -7.108, -9.748], [0.0, -1.774, -7.861], [-1.536, -4.443, -7.861], [-3.078, -1.78, -7.86], [-1.54, -9.769, -7.862], [-3.078, -7.106, -7.866], [3.074, -7.104, -7.861], [-4.616, -4.442, -7.867], [1.539, -4.44, -7.864], [0.0, -7.107, -7.86], [-1.538, -2.666, -7.242], [4.614, -7.992, -7.242], [-4.617, -2.667, -7.244], [-3.077, -5.329, -7.245], [1.538, -2.664, -7.244], [3.076, -5.328, -7.243], [1.538, -7.996, -7.242], [-1.54, -7.993, -7.244], [0.002, -5.33, -7.243], [-4.616, -2.666, -5.347], [-3.077, -5.329, -5.348], [-1.538, -2.665, -5.347], [-0.0, 0.0, -5.347], [-1.539, -7.993, -5.347], [0.001, -5.329, -5.347], [-6.154, -5.329, -5.348], [1.538, -7.994, -5.347], [-4.616, -7.994, -5.347], [-1.538, -9.77, -4.722], [-4.615, -4.441, -4.722], [-3.077, -1.777, -4.722], [3.076, -7.105, -4.721], [-3.078, -7.105, -4.722], [-1.538, -4.442, -4.722], [0.0, -1.776, -4.722], [-0.0, -7.106, -4.722], [1.538, -4.44, -4.721], [-1.538, -9.77, -2.831], [-4.615, -4.441, -2.831], [-3.077, -1.776, -2.831], [3.077, -7.105, -2.831], [-3.077, -7.105, -2.831], [-1.538, -4.441, -2.831], [0.0, -1.776, -2.831], [0.0, -7.105, -2.831], [1.538, -4.441, -2.831], [-3.077, -8.882, -2.204], [-6.153, -3.553, -2.204], [0.0, -8.882, -2.204], [1.538, -6.217, -2.204], [-4.615, -6.217, -2.204], [-3.077, -3.553, -2.204], [-1.538, -0.888, -2.204], [-1.538, -6.217, -2.204], [0.0, -3.553, -2.204], [-3.077, -8.882, -0.317], [-6.153, -3.553, -0.317], [0.0, -8.882, -0.317], [1.538, -6.217, -0.317], [-4.615, -6.217, -0.317], [-3.077, -3.553, -0.317], [-1.538, -0.888, -0.317], [-1.538, -6.217, -0.317], [0.0, -3.553, -0.317], [-4.615, -2.664, 0.307], [-3.077, -5.329, 0.307], [-1.538, -2.664, 0.307], [0.0, 0.0, 0.307], [-1.538, -7.993, 0.307], [0.0, -5.329, 0.307], [-6.153, -5.329, 0.307], [1.538, -7.993, 0.307], [-4.615, -7.993, 0.307], [-4.615, -2.664, 2.2], [-3.077, -5.329, 2.2], [-1.538, -2.664, 2.2], [0.0, 0.0, 2.2], [-1.538, -7.993, 2.2], [0.0, -5.329, 2.2], [-6.153, -5.329, 2.2], [1.538, -7.993, 2.2], [-4.615, -7.993, 2.2], [-3.077, -8.882, 2.831], [-6.153, -3.553, 2.831], [0.0, -8.882, 2.831], [1.538, -6.217, 2.831], [-4.615, -6.217, 2.831], [-3.077, -3.553, 2.831], [-1.538, -0.888, 2.831], [-1.538, -6.217, 2.831], [0.0, -3.553, 2.831], [-3.076, -8.88, 4.722], [-6.155, -3.551, 4.725], [0.0, -8.881, 4.727], [1.538, -6.216, 4.722], [-4.617, -6.214, 4.721], [-3.077, -3.552, 4.723], [-1.538, -0.888, 4.722], [-1.538, -6.216, 4.724], [-0.003, -3.551, 4.723], [-1.54, -9.771, 5.346], [-4.616, -4.438, 5.347], [-3.073, -1.778, 5.346], [3.078, -7.104, 5.341], [-3.082, -7.102, 5.339], [-1.54, -4.438, 5.349], [-0.002, -1.777, 5.351], [0.002, -7.102, 5.346], [1.536, -4.438, 5.344], [3.075, -7.115, 7.232], [1.529, -4.438, 7.234], [-3.075, -7.101, 7.23], [-3.07, -1.777, 7.241], [-0.006, -1.772, 7.247], [-4.608, -4.429, 7.241], [-1.54, -4.438, 7.245], [-1.542, -9.761, 7.243], [-0.004, -7.108, 7.243], [-1.549, -7.985, 7.832], [3.065, -5.332, 7.842], [1.547, -8.001, 7.847], [-6.15, -5.322, 7.854], [-0.008, -0.004, 7.865], [-4.605, -2.653, 7.858], [-3.076, -5.325, 7.858], [-0.005, -5.319, 7.863], [-1.536, -2.668, 7.889], [-4.607, -7.988, 9.72], [-6.143, -5.316, 9.735], [1.541, -7.982, 9.751], [-1.548, -7.985, 9.741], [-3.109, -5.335, 9.762], [-4.649, -2.614, 9.759], [-3.049, -10.628, 9.783], [0.004, -5.371, 9.765], [-1.523, -2.691, 9.808], [0.004, -7.134, 10.314], [-1.548, -9.73, 10.339], [-3.096, -7.11, 10.37], [-4.605, -4.403, 10.398], [3.068, -7.106, 10.438], [0.028, -1.792, 10.461], [1.528, -4.422, 10.45], [-3.052, -1.748, 10.464], [-1.579, -4.474, 10.477], [-1.484, -7.87, 12.133], [-4.501, -6.419, 12.193], [0.883, -5.909, 12.207], [-3.456, -3.147, 12.312], [-1.228, -0.935, 12.245], [-5.391, -3.166, 12.187], [2.743, -5.617, 12.384], [-5.822, -5.012, 12.418], [0.347, -7.688, 12.514], [-0.304, -4.366, 12.425], [-2.619, -6.312, 12.523], [-1.932, -9.702, 12.584], [-1.553, -2.827, 13.011], [2.26, -7.485, 13.127], [-7.092, -3.562, 13.165], [-4.586, -1.613, 13.159], [-3.134, -8.143, 13.236], [-0.743, -6.182, 13.28], [-3.902, -4.878, 13.219], [1.529, -4.193, 13.251], [-3.341, -3.099, 14.406], [-1.058, -1.092, 14.356], [2.838, -5.734, 14.494], [-5.655, -5.089, 14.507], [-0.25, -4.449, 14.487], [-2.55, -6.403, 14.578], [0.531, -7.756, 14.588], [-1.807, -9.764, 14.623], [-0.687, -6.274, 15.316], [1.616, -4.275, 15.256], [-3.779, -4.925, 15.26], [0.097, -9.621, 15.229], [2.431, -7.598, 15.175], [-3.001, -8.249, 15.304], [-1.454, -2.956, 15.148], [-6.879, -3.625, 15.239], [-1.872, -4.777, 15.977], [0.412, -2.816, 15.936], [-4.976, -3.459, 15.955], [-1.08, -8.147, 16.001], [1.234, -6.144, 15.956], [-4.185, -6.771, 15.979], [-2.62, -1.466, 15.903], [-3.409, -10.121, 15.965], [-0.486, -6.371, 17.333], [1.817, -4.382, 17.286], [-3.573, -5.026, 17.303], [0.268, -9.698, 17.264], [2.589, -7.712, 17.237], [-2.794, -8.363, 17.314], [-1.268, -3.058, 17.227], [-6.657, -3.7, 17.267], [-1.691, -4.888, 18.056], [0.622, -2.9, 17.965], [-4.77, -3.552, 18.0], [-0.907, -8.221, 18.019], [1.418, -6.239, 17.98], [-3.991, -6.884, 18.007], [-2.438, -1.58, 17.934], [-3.226, -10.216, 17.993], [-2.86, -3.397, 18.761], [-0.552, -1.415, 18.7], [-1.323, -10.061, 18.753], [-2.081, -6.743, 18.785], [0.223, -4.76, 18.75], [-5.181, -5.4, 18.727], [1.006, -8.093, 18.725], [-4.39, -8.733, 18.754]]}}, {"contact_face": "(100)", "contact_strains_percent": [0.5, -4.3], "area_angstrom2": 57.4, "formula": "C63H65Hf32Si63", "electron_barrier_eV": 1.65, "hole_barrier_eV": 1.26, "interface_energy_J_per_m2": 2.06, "rough_electron_barrier_at_the_opposite_face_eV": 1.43, "k_mesh": [6, 4, 1], "largest_force_eV_per_angstrom": 0.152, "relaxation_settled": true, "thickest_mixed_layer_angstrom": 0.0, "contact_atoms": 97, "contact_atoms_over_3.6_angstrom_from_the_semiconductors": 72, "structure_from_the_learned_potential": {"lattice_angstrom": [[4.615, 2.664, 0.0], [-7.692, 7.993, 0.0], [2.486, -4.312, 37.72]], "species": ["H", "H", "H", "H", "H", "Hf", "H", "H", "Hf", "Hf", "H", "Hf", "H", "Hf", "H", "H", "H", "H", "H", "H", "H", "Hf", "Hf", "Hf", "H", "Si", "Si", "Si", "Si", "Si", "Si", "Si", "C", "C", "C", "C", "C", "C", "C", "Si", "Si", "Si", "Si", "Si", "Si", "Si", "C", "C", "C", "C", "C", "C", "C", "Si", "Si", "Si", "Si", "Si", "Si", "Si", "C", "C", "C", "C", "C", "C", "C", "Si", "Si", "Si", "Si", "Si", "Si", "Si", "C", "C", "C", "C", "C", "C", "C", "Si", "Si", "Si", "Si", "Si", "Si", "Si", "C", "C", "C", "C", "C", "C", "C", "Si", "Si", "Si", "Si", "Si", "Si", "Si", "C", "C", "C", "C", "C", "C", "C", "Si", "Si", "Si", "Si", "Si", "Si", "Si", "C", "C", "C", "C", "C", "C", "C", "Si", "Si", "Si", "Si", "Si", "Si", "Si", "C", "C", "C", "C", "C", "C", "C", "Si", "Si", "Si", "Si", "Si", "Si", "Si", "C", "C", "C", "C", "C", "C", "C", "Hf", "Hf", "Hf", "H", "H", "Hf", "H", "H", "H", "H", "H", "H", "H", "H", "Hf", "H", "Hf", "H", "Hf", "Hf", "H", "H", "H", "H", "Hf", "Hf", "Hf", "Hf", "H", "H", "H", "H", "H", "H", "H", "H", "Hf", "Hf", "Hf", "Hf", "H", "H", "H", "H", "H", "H", "H", "H", "Hf", "Hf", "Hf", "Hf", "H", "H", "H", "H", "H", "H", "H", "H", "Hf", "Hf", "Hf", "Hf", "H", "H", "H", "H", "H", "H", "H", "H"], "cartesian_positions_angstrom": [[4.178, 3.053, -14.803], [0.271, 2.5, -14.758], [-1.288, 7.713, -14.665], [-2.759, 3.777, -14.665], [-5.084, 7.094, -14.702], [-3.959, 5.434, -14.684], [1.164, 4.535, -14.649], [-4.405, 9.075, -14.697], [2.215, 2.822, -14.713], [-2.42, 9.347, -14.679], [-1.969, 5.837, -14.627], [-0.797, 4.192, -14.645], [0.145, 7.069, -13.152], [-0.103, 1.426, -13.16], [1.841, 1.752, -13.088], [2.529, 3.922, -13.051], [-6.705, 7.742, -13.056], [-2.708, 8.28, -12.996], [-1.045, 3.185, -12.939], [-3.681, 6.277, -12.933], [-0.265, 5.068, -12.888], [-4.705, 8.008, -12.888], [-3.023, 3.209, -12.614], [-1.694, 6.458, -12.606], [-4.442, 9.695, -11.772], [-1.571, 4.436, -10.436], [0.01, 1.751, -10.428], [-0.005, 7.118, -10.409], [1.529, 4.39, -10.393], [-6.084, 7.161, -10.406], [-3.132, 7.174, -10.378], [-4.586, 9.753, -10.242], [-1.566, 6.232, -9.84], [-3.093, 3.539, -9.805], [-0.035, 3.544, -9.791], [3.076, 3.538, -9.748], [-4.606, 6.21, -9.738], [-3.018, 8.924, -9.722], [1.551, 0.908, -9.701], [-1.548, 6.223, -7.906], [-3.081, 3.546, -7.898], [-0.012, 3.55, -7.892], [3.075, 3.552, -7.857], [-4.611, 6.217, -7.856], [-3.054, 8.892, -7.84], [1.538, 0.893, -7.832], [-0.01, 5.334, -7.284], [-3.069, 5.324, -7.269], [-1.547, 2.667, -7.261], [-1.529, 7.985, -7.247], [1.528, 2.675, -7.242], [-4.604, 7.996, -7.239], [0.0, 0.006, -7.224], [-4.609, 7.993, -5.344], [-3.071, 5.326, -5.361], [-1.533, 7.987, -5.348], [-1.541, 2.668, -5.357], [-0.002, 5.331, -5.368], [0.0, 0.003, -5.337], [1.535, 2.671, -5.348], [1.542, 0.891, -4.719], [-4.61, 6.214, -4.724], [-3.071, 8.881, -4.718], [-3.079, 3.552, -4.729], [-1.537, 6.213, -4.725], [3.075, 3.557, -4.72], [-0.004, 3.557, -4.726], [1.538, 0.888, -2.831], [-4.615, 6.217, -2.831], [-3.077, 8.882, -2.831], [-3.077, 3.553, -2.831], [-1.538, 6.217, -2.831], [3.077, 3.553, -2.831], [0.0, 3.553, -2.831], [0.0, 1.776, -2.204], [-6.153, 7.105, -2.204], [-4.615, 9.77, -2.204], [0.0, 7.105, -2.204], [-3.077, 7.105, -2.204], [1.538, 4.441, -2.204], [-1.538, 4.441, -2.204], [0.0, 1.776, -0.317], [-6.153, 7.105, -0.317], [-4.615, 9.77, -0.317], [0.0, 7.105, -0.317], [-3.077, 7.105, -0.317], [1.538, 4.441, -0.317], [-1.538, 4.441, -0.317], [-4.615, 7.993, 0.307], [-3.077, 5.329, 0.307], [-1.538, 7.993, 0.307], [-1.538, 2.664, 0.307], [0.0, 5.329, 0.307], [0.0, 0.0, 0.307], [1.538, 2.664, 0.307], [-4.615, 7.993, 2.2], [-3.077, 5.329, 2.2], [-1.538, 7.993, 2.2], [-1.538, 2.664, 2.2], [0.0, 5.329, 2.2], [0.0, 0.0, 2.2], [1.538, 2.664, 2.2], [0.0, 1.776, 2.831], [-6.153, 7.105, 2.831], [-4.615, 9.77, 2.831], [0.0, 7.105, 2.831], [-3.077, 7.105, 2.831], [1.538, 4.441, 2.831], [-1.538, 4.441, 2.831], [-0.004, 1.766, 4.728], [-6.151, 7.109, 4.725], [-4.617, 9.769, 4.731], [0.001, 7.106, 4.719], [-3.078, 7.109, 4.714], [1.538, 4.434, 4.726], [-1.536, 4.436, 4.717], [1.538, 0.887, 5.363], [-4.612, 6.22, 5.346], [-3.07, 8.882, 5.348], [-3.074, 3.553, 5.337], [-1.546, 6.22, 5.33], [3.071, 3.546, 5.368], [-0.002, 3.538, 5.342], [-1.555, 6.218, 7.21], [-3.072, 3.546, 7.225], [-3.054, 8.885, 7.238], [-4.599, 6.226, 7.236], [-0.012, 3.517, 7.235], [1.542, 0.898, 7.27], [3.054, 3.546, 7.278], [-0.023, 5.316, 7.753], [-4.586, 8.006, 7.854], [-1.507, 7.989, 7.854], [-3.076, 10.648, 7.868], [-3.081, 5.324, 7.859], [-1.554, 2.66, 7.88], [1.518, 2.66, 7.912], [-0.051, 5.293, 9.594], [-4.539, 8.065, 9.752], [-0.009, 0.015, 9.766], [-1.437, 7.979, 9.759], [-3.108, 5.252, 9.775], [-1.6, 2.687, 9.824], [1.492, 2.669, 9.886], [-3.222, 3.492, 10.35], [-6.125, 8.849, 10.386], [-1.54, 6.175, 10.388], [3.07, 3.552, 10.407], [-0.072, 3.611, 10.418], [-2.932, 8.857, 10.435], [-4.56, 6.309, 10.442], [-6.165, 7.332, 12.028], [-2.901, 6.835, 12.123], [0.102, 5.203, 12.207], [-4.338, 8.183, 12.575], [-0.921, 6.928, 12.59], [3.207, 3.822, 12.583], [1.243, 3.477, 12.616], [-3.472, 10.094, 12.628], [-1.895, 4.984, 12.602], [-2.547, 2.817, 12.634], [0.562, 1.302, 12.717], [-4.707, 6.239, 12.836], [-0.207, 4.209, 14.161], [-2.653, 7.433, 14.185], [-2.193, 3.89, 14.211], [-6.423, 6.841, 14.206], [0.877, 2.473, 14.249], [0.477, 6.147, 14.197], [-3.785, 9.107, 14.264], [-0.659, 7.812, 14.265], [2.831, 2.806, 14.284], [-3.324, 5.528, 14.241], [-5.735, 8.773, 14.27], [-1.074, 2.194, 14.313], [3.174, 3.818, 16.024], [-6.066, 7.808, 15.993], [0.11, 5.162, 15.954], [-2.984, 6.48, 15.974], [0.52, 1.494, 16.036], [-4.106, 8.149, 16.044], [-2.544, 2.845, 15.995], [-1.023, 6.822, 16.03], [1.214, 3.48, 16.033], [-3.404, 10.119, 16.033], [-1.848, 4.816, 16.012], [-4.942, 6.143, 16.036], [0.862, 2.487, 17.774], [-3.751, 9.143, 17.781], [-2.214, 3.817, 17.748], [-0.676, 7.812, 17.761], [2.825, 2.828, 17.77], [-6.405, 6.832, 17.776], [-0.25, 4.172, 17.734], [-3.327, 5.498, 17.744], [-1.094, 2.137, 17.77], [-5.712, 8.793, 17.77], [0.444, 6.126, 17.747], [-2.634, 7.466, 17.754], [3.168, 3.808, 19.521], [-6.057, 7.825, 19.532], [0.086, 5.131, 19.501], [-2.983, 6.48, 19.498], [0.514, 1.503, 19.53], [-4.092, 8.17, 19.54], [-2.568, 2.821, 19.499], [-1.021, 6.818, 19.5], [1.208, 3.454, 19.535], [-3.397, 10.127, 19.537], [-1.873, 4.786, 19.513], [-4.939, 6.143, 19.503], [0.856, 2.469, 21.308], [-3.732, 9.157, 21.317], [-2.242, 3.786, 21.261], [-0.671, 7.81, 21.225], [2.82, 2.82, 21.265], [-6.38, 6.85, 21.299], [-0.276, 4.128, 21.244], [-3.326, 5.481, 21.24], [-1.104, 2.121, 21.27], [-5.693, 8.805, 21.287], [0.415, 6.105, 21.265], [-2.626, 7.476, 21.245]]}, "structure_relaxed_in_r2scan": {"lattice_angstrom": [[4.615, 2.664, 0.0], [-7.692, 7.993, 0.0], [2.492, -4.257, 37.886]], "species": ["H", "H", "H", "H", "H", "Hf", "H", "H", "Hf", "Hf", "H", "Hf", "H", "Hf", "H", "H", "H", "H", "H", "H", "H", "Hf", "Hf", "Hf", "H", "Si", "Si", "Si", "Si", "Si", "Si", "Si", "C", "C", "C", "C", "C", "C", "C", "Si", "Si", "Si", "Si", "Si", "Si", "Si", "C", "C", "C", "C", "C", "C", "C", "Si", "Si", "Si", "Si", "Si", "Si", "Si", "C", "C", "C", "C", "C", "C", "C", "Si", "Si", "Si", "Si", "Si", "Si", "Si", "C", "C", "C", "C", "C", "C", "C", "Si", "Si", "Si", "Si", "Si", "Si", "Si", "C", "C", "C", "C", "C", "C", "C", "Si", "Si", "Si", "Si", "Si", "Si", "Si", "C", "C", "C", "C", "C", "C", "C", "Si", "Si", "Si", "Si", "Si", "Si", "Si", "C", "C", "C", "C", "C", "C", "C", "Si", "Si", "Si", "Si", "Si", "Si", "Si", "C", "C", "C", "C", "C", "C", "C", "Si", "Si", "Si", "Si", "Si", "Si", "Si", "C", "C", "C", "C", "C", "C", "C", "Hf", "Hf", "Hf", "H", "H", "Hf", "H", "H", "H", "H", "H", "H", "H", "H", "Hf", "H", "Hf", "H", "Hf", "Hf", "H", "H", "H", "H", "Hf", "Hf", "Hf", "Hf", "H", "H", "H", "H", "H", "H", "H", "H", "Hf", "Hf", "Hf", "Hf", "H", "H", "H", "H", "H", "H", "H", "H", "Hf", "Hf", "Hf", "Hf", "H", "H", "H", "H", "H", "H", "H", "H", "Hf", "Hf", "Hf", "Hf", "H", "H", "H", "H", "H", "H", "H", "H"], "cartesian_positions_angstrom": [[4.174, 3.022, -14.889], [0.267, 2.461, -14.821], [-1.275, 7.68, -14.803], [-2.76, 3.755, -14.781], [-5.102, 7.05, -14.745], [-3.954, 5.406, -14.788], [1.162, 4.487, -14.806], [-4.408, 9.025, -14.784], [2.217, 2.781, -14.773], [-2.442, 9.291, -14.735], [-1.956, 5.818, -14.746], [-0.772, 4.18, -14.754], [0.15, 7.1, -13.2], [-0.104, 1.393, -13.205], [1.835, 1.72, -13.18], [2.506, 3.903, -13.15], [-6.712, 7.701, -13.133], [-2.72, 8.262, -13.068], [-1.056, 3.147, -13.088], [-3.646, 6.286, -13.088], [-0.251, 5.07, -13.021], [-4.717, 7.963, -12.93], [-3.026, 3.205, -12.684], [-1.673, 6.437, -12.631], [-4.503, 9.683, -11.779], [-1.578, 4.443, -10.446], [-0.001, 1.76, -10.459], [0.016, 7.098, -10.403], [1.529, 4.425, -10.403], [-6.063, 7.172, -10.443], [-3.161, 7.167, -10.412], [-4.604, 9.762, -10.245], [-1.573, 6.241, -9.834], [-3.086, 3.545, -9.741], [-0.03, 3.557, -9.803], [3.072, 3.548, -9.746], [-4.608, 6.195, -9.723], [-3.029, 8.925, -9.753], [1.543, 0.914, -9.695], [-1.55, 6.229, -7.894], [-3.076, 3.552, -7.861], [-0.01, 3.555, -7.9], [3.072, 3.555, -7.86], [-4.61, 6.213, -7.856], [-3.053, 8.897, -7.862], [1.533, 0.899, -7.838], [-0.012, 5.335, -7.272], [-3.068, 5.33, -7.248], [-1.539, 2.667, -7.249], [-1.534, 7.992, -7.242], [1.528, 2.68, -7.236], [-4.603, 7.999, -7.243], [-0.002, 0.007, -7.226], [-4.609, 7.996, -5.349], [-3.071, 5.33, -5.351], [-1.537, 7.992, -5.348], [-1.537, 2.666, -5.352], [-0.006, 5.331, -5.361], [-0.0, 0.002, -5.341], [1.533, 2.673, -5.348], [1.54, 0.892, -4.719], [-4.612, 6.217, -4.722], [-3.073, 8.883, -4.715], [-3.079, 3.552, -4.726], [-1.537, 6.218, -4.719], [3.076, 3.556, -4.717], [-0.004, 3.558, -4.72], [1.538, 0.888, -2.831], [-4.615, 6.217, -2.831], [-3.077, 8.882, -2.831], [-3.077, 3.553, -2.831], [-1.538, 6.217, -2.831], [3.077, 3.553, -2.831], [0.0, 3.553, -2.831], [0.0, 1.776, -2.204], [-6.153, 7.105, -2.204], [-4.615, 9.77, -2.204], [0.0, 7.105, -2.204], [-3.077, 7.105, -2.204], [1.538, 4.441, -2.204], [-1.538, 4.441, -2.204], [0.0, 1.776, -0.317], [-6.153, 7.105, -0.317], [-4.615, 9.77, -0.317], [0.0, 7.105, -0.317], [-3.077, 7.105, -0.317], [1.538, 4.441, -0.317], [-1.538, 4.441, -0.317], [-4.615, 7.993, 0.307], [-3.077, 5.329, 0.307], [-1.538, 7.993, 0.307], [-1.538, 2.664, 0.307], [0.0, 5.329, 0.307], [0.0, 0.0, 0.307], [1.538, 2.664, 0.307], [-4.615, 7.993, 2.2], [-3.077, 5.329, 2.2], [-1.538, 7.993, 2.2], [-1.538, 2.664, 2.2], [0.0, 5.329, 2.2], [0.0, 0.0, 2.2], [1.538, 2.664, 2.2], [0.0, 1.776, 2.831], [-6.153, 7.105, 2.831], [-4.615, 9.77, 2.831], [0.0, 7.105, 2.831], [-3.077, 7.105, 2.831], [1.538, 4.441, 2.831], [-1.538, 4.441, 2.831], [-0.005, 1.769, 4.723], [-6.153, 7.109, 4.72], [-4.619, 9.771, 4.726], [-0.002, 7.106, 4.715], [-3.08, 7.109, 4.709], [1.534, 4.434, 4.722], [-1.54, 4.435, 4.714], [1.536, 0.888, 5.358], [-4.614, 6.22, 5.341], [-3.073, 8.882, 5.342], [-3.078, 3.552, 5.336], [-1.55, 6.218, 5.325], [3.069, 3.549, 5.361], [-0.005, 3.54, 5.342], [-1.558, 6.214, 7.2], [-3.08, 3.546, 7.221], [-3.064, 8.885, 7.228], [-4.604, 6.22, 7.226], [-0.018, 3.521, 7.233], [1.536, 0.902, 7.258], [3.049, 3.55, 7.264], [-0.03, 5.32, 7.759], [-4.598, 8.002, 7.847], [-1.514, 7.987, 7.844], [-3.083, 10.65, 7.857], [-3.086, 5.325, 7.861], [-1.561, 2.661, 7.882], [1.517, 2.662, 7.912], [-0.057, 5.3, 9.594], [-4.545, 8.053, 9.73], [-0.024, 0.025, 9.745], [-1.479, 7.954, 9.734], [-3.117, 5.248, 9.769], [-1.6, 2.69, 9.821], [1.493, 2.674, 9.871], [-3.226, 3.49, 10.363], [-6.14, 8.846, 10.389], [-1.559, 6.168, 10.401], [3.071, 3.556, 10.421], [-0.066, 3.619, 10.408], [-2.962, 8.857, 10.403], [-4.586, 6.291, 10.43], [-6.148, 7.22, 11.899], [-2.907, 6.693, 12.213], [0.116, 5.145, 12.2], [-4.296, 8.102, 12.636], [-0.922, 6.869, 12.661], [3.259, 3.852, 12.603], [1.278, 3.491, 12.677], [-3.444, 10.119, 12.653], [-1.884, 4.9, 12.623], [-2.542, 2.816, 12.703], [0.57, 1.424, 12.751], [-4.741, 6.125, 12.811], [-0.2, 4.222, 14.272], [-2.632, 7.424, 14.279], [-2.17, 3.893, 14.28], [-6.385, 6.84, 14.269], [0.903, 2.496, 14.3], [0.498, 6.15, 14.269], [-3.755, 9.102, 14.27], [-0.646, 7.798, 14.317], [2.864, 2.828, 14.314], [-3.31, 5.536, 14.289], [-5.7, 8.811, 14.367], [-1.06, 2.2, 14.386], [3.202, 3.831, 16.067], [-6.046, 7.802, 16.041], [0.127, 5.178, 16.047], [-2.971, 6.491, 16.05], [0.54, 1.501, 16.087], [-4.089, 8.152, 16.079], [-2.522, 2.852, 16.076], [-1.015, 6.827, 16.113], [1.238, 3.504, 16.096], [-3.394, 10.128, 16.062], [-1.832, 4.832, 16.09], [-4.926, 6.143, 16.104], [0.875, 2.494, 17.818], [-3.741, 9.153, 17.818], [-2.195, 3.835, 17.828], [-0.664, 7.825, 17.837], [2.836, 2.832, 17.814], [-6.395, 6.834, 17.832], [-0.235, 4.175, 17.817], [-3.313, 5.508, 17.836], [-1.086, 2.158, 17.824], [-5.702, 8.807, 17.815], [0.454, 6.146, 17.836], [-2.624, 7.477, 17.833], [3.172, 3.819, 19.573], [-6.035, 7.847, 19.576], [0.082, 5.143, 19.587], [-2.969, 6.502, 19.59], [0.521, 1.508, 19.565], [-4.073, 8.186, 19.587], [-2.567, 2.827, 19.573], [-1.012, 6.831, 19.596], [1.208, 3.476, 19.573], [-3.382, 10.152, 19.564], [-1.878, 4.807, 19.603], [-4.928, 6.167, 19.589], [0.864, 2.482, 21.348], [-3.718, 9.203, 21.358], [-2.242, 3.783, 21.354], [-0.665, 7.84, 21.338], [2.823, 2.841, 21.306], [-6.368, 6.876, 21.348], [-0.283, 4.14, 21.325], [-3.316, 5.492, 21.331], [-1.098, 2.142, 21.313], [-5.677, 8.838, 21.324], [0.406, 6.122, 21.347], [-2.62, 7.503, 21.323]]}}, {"contact_face": "(100)", "contact_strains_percent": [1.7, -5.5], "area_angstrom2": 57.4, "formula": "C63H62Hf32Si62", "electron_barrier_eV": 1.42, "hole_barrier_eV": 1.49, "interface_energy_J_per_m2": 2.09, "rough_electron_barrier_at_the_opposite_face_eV": 1.01, "k_mesh": [4, 4, 1], "largest_force_eV_per_angstrom": 0.069, "relaxation_settled": true, "thickest_mixed_layer_angstrom": 0.0, "contact_atoms": 94, "contact_atoms_over_3.6_angstrom_from_the_semiconductors": 72, "structure_from_the_learned_potential": {"lattice_angstrom": [[6.153, 5.329, 0.0], [-7.692, 2.664, 0.0], [-1.982, -1.403, 37.239]], "species": ["H", "H", "H", "H", "Hf", "H", "Hf", "H", "H", "Hf", "Hf", "H", "H", "H", "H", "H", "H", "Hf", "H", "Hf", "Hf", "H", "H", "Hf", "Si", "Si", "Si", "Si", "Si", "Si", "C", "C", "C", "C", "C", "C", "C", "Si", "Si", "Si", "Si", "Si", "Si", "Si", "C", "C", "C", "C", "C", "C", "C", "Si", "Si", "Si", "Si", "Si", "Si", "Si", "C", "C", "C", "C", "C", "C", "C", "Si", "Si", "Si", "Si", "Si", "Si", "Si", "C", "C", "C", "C", "C", "C", "C", "Si", "Si", "Si", "Si", "Si", "Si", "Si", "C", "C", "C", "C", "C", "C", "C", "Si", "Si", "Si", "Si", "Si", "Si", "Si", "C", "C", "C", "C", "C", "C", "C", "Si", "Si", "Si", "Si", "Si", "Si", "Si", "C", "C", "C", "C", "C", "C", "C", "Si", "Si", "Si", "Si", "Si", "Si", "Si", "C", "C", "C", "C", "C", "C", "C", "Si", "Si", "Si", "Si", "Si", "Si", "Si", "C", "C", "C", "C", "C", "C", "C", "Hf", "Hf", "Hf", "Hf", "H", "H", "H", "H", "H", "H", "H", "H", "H", "H", "Hf", "H", "H", "H", "Hf", "H", "Hf", "Hf", "H", "H", "H", "H", "Hf", "Hf", "Hf", "Hf", "H", "H", "H", "H", "H", "H", "H", "H", "Hf", "Hf", "Hf", "Hf", "H", "H", "H", "H", "H", "H", "H", "H", "Hf", "Hf", "Hf", "Hf", "H", "H", "H", "H", "H", "H", "H", "H", "Hf", "Hf", "Hf", "Hf", "H", "H", "H", "H"], "cartesian_positions_angstrom": [[2.288, 4.083, -14.475], [-1.552, 5.41, -14.396], [-2.966, 4.051, -14.393], [3.88, 5.392, -14.344], [-1.001, 3.421, -14.372], [0.867, 2.759, -14.392], [-3.573, 5.99, -14.351], [-0.664, 1.39, -14.291], [-0.019, 6.756, -14.239], [-6.363, 3.481, -14.258], [1.883, 6.031, -14.18], [-4.472, 2.707, -14.174], [-4.903, 4.632, -13.238], [0.006, 4.359, -12.868], [2.852, 4.911, -12.72], [-7.384, 2.685, -12.742], [-1.612, 2.707, -12.642], [-1.576, 0.731, -12.509], [-3.013, 5.481, -12.55], [-3.41, 3.523, -12.49], [-1.062, 6.055, -12.465], [0.989, 6.05, -12.424], [0.049, 1.74, -11.802], [1.522, 4.606, -10.986], [4.624, 4.404, -10.366], [-4.667, 4.456, -10.368], [-1.519, 4.419, -10.349], [-3.087, 1.748, -10.349], [0.02, 7.139, -10.316], [0.015, 1.784, -10.243], [-3.092, 3.543, -9.81], [3.077, 3.558, -9.802], [-1.525, 0.875, -9.773], [-0.0, 3.537, -9.785], [-1.536, 6.203, -9.753], [-6.165, 3.563, -9.7], [1.54, 6.267, -9.697], [3.065, 3.563, -7.916], [0.013, 3.564, -7.894], [-3.086, 3.555, -7.882], [-1.538, 6.213, -7.858], [-1.539, 0.885, -7.854], [1.541, 6.214, -7.843], [-6.151, 3.557, -7.82], [-3.086, 5.329, -7.269], [-1.538, 2.67, -7.269], [3.081, 5.326, -7.251], [1.54, 2.677, -7.252], [-0.001, 5.328, -7.248], [-1.543, 7.989, -7.242], [-4.609, 2.667, -7.236], [-4.609, 2.667, -5.341], [-3.079, 5.328, -5.359], [-1.538, 2.668, -5.357], [-0.001, 5.328, -5.348], [-0.001, -0.001, -5.341], [1.54, 2.672, -5.351], [3.08, 5.326, -5.349], [-6.152, 3.556, -4.724], [3.079, 3.553, -4.723], [-3.073, 3.555, -4.723], [-1.54, 6.215, -4.724], [-1.539, 0.891, -4.724], [-0.0, 3.553, -4.724], [1.54, 6.215, -4.724], [-6.153, 3.553, -2.831], [3.077, 3.553, -2.831], [-3.077, 3.553, -2.831], [-1.538, 6.217, -2.831], [-1.538, 0.888, -2.831], [0.0, 3.553, -2.831], [1.538, 6.217, -2.831], [0.0, 1.776, -2.204], [1.538, 4.441, -2.204], [-4.615, 4.441, -2.204], [4.615, 4.441, -2.204], [-3.077, 1.776, -2.204], [-1.538, 4.441, -2.204], [0.0, 7.105, -2.204], [0.0, 1.776, -0.317], [1.538, 4.441, -0.317], [-4.615, 4.441, -0.317], [4.615, 4.441, -0.317], [-3.077, 1.776, -0.317], [-1.538, 4.441, -0.317], [0.0, 7.105, -0.317], [-4.615, 2.664, 0.307], [-3.077, 5.329, 0.307], [-1.538, 2.664, 0.307], [0.0, 5.329, 0.307], [0.0, 0.0, 0.307], [1.538, 2.664, 0.307], [3.077, 5.329, 0.307], [-4.615, 2.664, 2.2], [-3.077, 5.329, 2.2], [-1.538, 2.664, 2.2], [0.0, 5.329, 2.2], [0.0, 0.0, 2.2], [1.538, 2.664, 2.2], [3.077, 5.329, 2.2], [0.0, 1.776, 2.831], [1.538, 4.441, 2.831], [-4.615, 4.441, 2.831], [4.615, 4.441, 2.831], [-3.077, 1.776, 2.831], [-1.538, 4.441, 2.831], [0.0, 7.105, 2.831], [-0.002, 1.772, 4.722], [1.539, 4.434, 4.719], [-4.613, 4.436, 4.721], [4.613, 4.443, 4.72], [-3.072, 1.775, 4.717], [-1.54, 4.44, 4.72], [0.0, 7.104, 4.718], [-6.153, 3.551, 5.35], [3.08, 3.548, 5.347], [-3.074, 3.547, 5.352], [-1.542, 6.22, 5.344], [-1.539, 0.887, 5.361], [-0.004, 3.548, 5.348], [1.544, 6.214, 5.333], [1.553, 6.214, 7.21], [-1.548, 6.225, 7.228], [-0.008, 3.546, 7.234], [-6.152, 3.556, 7.238], [3.084, 3.541, 7.236], [-3.074, 3.536, 7.244], [-1.545, 0.885, 7.26], [0.005, 5.344, 7.795], [1.54, 2.674, 7.851], [-4.621, 2.65, 7.853], [-3.066, 5.306, 7.86], [3.07, 5.308, 7.864], [0.002, 0.007, 7.868], [-1.543, 2.657, 7.896], [0.023, 5.382, 9.646], [1.506, 2.729, 9.752], [-4.669, 2.637, 9.755], [-3.028, 5.27, 9.761], [0.049, 0.066, 9.769], [3.059, 5.263, 9.772], [-1.514, 2.684, 9.824], [-0.007, 3.651, 10.355], [-1.504, 6.226, 10.373], [-6.139, 3.637, 10.392], [3.156, 3.488, 10.424], [-1.58, 0.844, 10.416], [1.544, 6.185, 10.45], [-3.138, 3.49, 10.454], [-4.878, 4.545, 12.077], [-3.043, 1.805, 12.138], [5.093, 4.523, 12.169], [-0.069, 4.942, 12.257], [3.215, 5.174, 12.435], [-2.075, 5.197, 12.46], [-4.835, 2.597, 12.466], [-0.557, 6.845, 12.504], [-1.15, 1.232, 12.612], [1.328, 3.414, 12.856], [-6.066, 4.033, 13.873], [-0.708, 4.035, 14.032], [-2.265, 2.634, 14.028], [6.136, 5.346, 14.062], [-0.276, 2.058, 14.078], [2.339, 6.629, 14.071], [-4.572, 5.262, 14.09], [0.738, 5.364, 14.121], [-5.761, 2.058, 14.103], [-3.104, 6.65, 14.119], [2.58, 4.567, 14.148], [-2.628, 4.631, 14.192], [1.917, 3.969, 15.938], [-1.121, 1.353, 15.796], [-0.383, 6.678, 15.87], [-3.429, 3.965, 15.92], [0.001, 4.668, 15.9], [-3.049, 1.978, 15.83], [-2.296, 7.355, 15.84], [-5.36, 4.634, 15.859], [-1.92, 5.359, 15.926], [-4.96, 2.643, 15.891], [3.46, 5.31, 15.841], [0.409, 2.666, 15.904], [-3.065, 6.662, 17.618], [-6.152, 3.993, 17.637], [2.311, 6.661, 17.606], [-0.76, 3.99, 17.661], [2.71, 4.668, 17.642], [-0.389, 1.989, 17.629], [0.384, 7.324, 17.63], [-2.682, 4.662, 17.667], [0.784, 5.326, 17.651], [-2.306, 2.662, 17.622], [-7.692, 2.658, 17.633], [-4.6, 5.329, 17.628], [-0.395, 6.658, 19.386], [-3.455, 3.997, 19.419], [-1.176, 1.316, 19.359], [1.932, 3.999, 19.404], [-2.322, 7.315, 19.398], [-5.374, 4.669, 19.383], [-3.094, 1.995, 19.377], [0.013, 4.666, 19.42], [3.458, 5.327, 19.412], [0.392, 2.67, 19.367], [-5.011, 2.665, 19.396], [-1.91, 5.329, 19.417], [2.313, 6.65, 21.147], [-0.77, 4.023, 21.176], [-6.181, 3.984, 21.089], [-3.065, 6.696, 21.23], [0.376, 7.286, 21.14], [-2.693, 4.698, 21.187], [-0.413, 2.002, 21.107], [2.687, 4.655, 21.185], [-7.688, 2.665, 21.148], [-4.642, 5.316, 21.197], [-2.312, 2.703, 21.1], [0.754, 5.293, 21.225]]}, "structure_relaxed_in_r2scan": {"lattice_angstrom": [[6.153, 5.329, 0.0], [-7.692, 2.664, 0.0], [-1.99, -1.366, 37.379]], "species": ["H", "H", "H", "H", "Hf", "H", "Hf", "H", "H", "Hf", "Hf", "H", "H", "H", "H", "H", "H", "Hf", "H", "Hf", "Hf", "H", "H", "Hf", "Si", "Si", "Si", "Si", "Si", "Si", "C", "C", "C", "C", "C", "C", "C", "Si", "Si", "Si", "Si", "Si", "Si", "Si", "C", "C", "C", "C", "C", "C", "C", "Si", "Si", "Si", "Si", "Si", "Si", "Si", "C", "C", "C", "C", "C", "C", "C", "Si", "Si", "Si", "Si", "Si", "Si", "Si", "C", "C", "C", "C", "C", "C", "C", "Si", "Si", "Si", "Si", "Si", "Si", "Si", "C", "C", "C", "C", "C", "C", "C", "Si", "Si", "Si", "Si", "Si", "Si", "Si", "C", "C", "C", "C", "C", "C", "C", "Si", "Si", "Si", "Si", "Si", "Si", "Si", "C", "C", "C", "C", "C", "C", "C", "Si", "Si", "Si", "Si", "Si", "Si", "Si", "C", "C", "C", "C", "C", "C", "C", "Si", "Si", "Si", "Si", "Si", "Si", "Si", "C", "C", "C", "C", "C", "C", "C", "Hf", "Hf", "Hf", "Hf", "H", "H", "H", "H", "H", "H", "H", "H", "H", "H", "Hf", "H", "H", "H", "Hf", "H", "Hf", "Hf", "H", "H", "H", "H", "Hf", "Hf", "Hf", "Hf", "H", "H", "H", "H", "H", "H", "H", "H", "Hf", "Hf", "Hf", "Hf", "H", "H", "H", "H", "H", "H", "H", "H", "Hf", "Hf", "Hf", "Hf", "H", "H", "H", "H", "H", "H", "H", "H", "Hf", "Hf", "Hf", "Hf", "H", "H", "H", "H"], "cartesian_positions_angstrom": [[2.349, 4.069, -14.542], [-1.5, 5.395, -14.446], [-2.885, 3.979, -14.416], [3.965, 5.348, -14.429], [-0.935, 3.411, -14.374], [0.947, 2.749, -14.406], [-3.523, 5.93, -14.424], [-0.606, 1.371, -14.341], [0.048, 6.762, -14.32], [-6.267, 3.476, -14.315], [1.966, 6.025, -14.254], [-4.41, 2.679, -14.149], [-4.824, 4.619, -13.271], [-0.023, 4.186, -12.742], [2.908, 4.953, -12.727], [-7.314, 2.697, -12.816], [-1.534, 2.664, -12.663], [-1.516, 0.715, -12.596], [-3.066, 5.516, -12.563], [-3.324, 3.537, -12.465], [-1.061, 6.015, -12.517], [1.001, 5.93, -12.555], [0.083, 1.731, -11.783], [1.478, 4.598, -11.035], [4.657, 4.414, -10.406], [-4.677, 4.452, -10.362], [-1.501, 4.443, -10.372], [-3.079, 1.733, -10.367], [0.028, 7.098, -10.34], [0.008, 1.771, -10.247], [-3.085, 3.551, -9.825], [3.1, 3.559, -9.841], [-1.525, 0.87, -9.737], [-0.008, 3.53, -9.775], [-1.527, 6.214, -9.713], [-6.167, 3.544, -9.716], [1.554, 6.262, -9.698], [3.069, 3.563, -7.94], [0.015, 3.56, -7.896], [-3.079, 3.553, -7.892], [-1.538, 6.214, -7.849], [-1.54, 0.883, -7.845], [1.545, 6.206, -7.858], [-6.149, 3.545, -7.837], [-3.089, 5.326, -7.268], [-1.537, 2.671, -7.26], [3.082, 5.319, -7.246], [1.547, 2.669, -7.26], [0.002, 5.324, -7.242], [-1.538, 7.99, -7.228], [-4.604, 2.661, -7.242], [-4.611, 2.665, -5.349], [-3.083, 5.326, -5.362], [-1.538, 2.668, -5.357], [-0.001, 5.326, -5.351], [-0.002, -0.0, -5.341], [1.541, 2.669, -5.36], [3.078, 5.321, -5.353], [-6.152, 3.554, -4.722], [3.077, 3.55, -4.72], [-3.075, 3.552, -4.721], [-1.542, 6.214, -4.722], [-1.541, 0.89, -4.72], [0.001, 3.551, -4.722], [1.54, 6.215, -4.721], [-6.153, 3.553, -2.831], [3.077, 3.553, -2.831], [-3.077, 3.553, -2.831], [-1.538, 6.217, -2.831], [-1.538, 0.888, -2.831], [0.0, 3.553, -2.831], [1.538, 6.217, -2.831], [0.0, 1.776, -2.204], [1.538, 4.441, -2.204], [-4.615, 4.441, -2.204], [4.615, 4.441, -2.204], [-3.077, 1.776, -2.204], [-1.538, 4.441, -2.204], [0.0, 7.105, -2.204], [0.0, 1.776, -0.317], [1.538, 4.441, -0.317], [-4.615, 4.441, -0.317], [4.615, 4.441, -0.317], [-3.077, 1.776, -0.317], [-1.538, 4.441, -0.317], [0.0, 7.105, -0.317], [-4.615, 2.664, 0.307], [-3.077, 5.329, 0.307], [-1.538, 2.664, 0.307], [0.0, 5.329, 0.307], [0.0, 0.0, 0.307], [1.538, 2.664, 0.307], [3.077, 5.329, 0.307], [-4.615, 2.664, 2.2], [-3.077, 5.329, 2.2], [-1.538, 2.664, 2.2], [0.0, 5.329, 2.2], [0.0, 0.0, 2.2], [1.538, 2.664, 2.2], [3.077, 5.329, 2.2], [0.0, 1.776, 2.831], [1.538, 4.441, 2.831], [-4.615, 4.441, 2.831], [4.615, 4.441, 2.831], [-3.077, 1.776, 2.831], [-1.538, 4.441, 2.831], [0.0, 7.105, 2.831], [-0.004, 1.774, 4.723], [1.537, 4.436, 4.722], [-4.615, 4.438, 4.723], [4.612, 4.445, 4.721], [-3.076, 1.777, 4.719], [-1.543, 4.441, 4.721], [-0.0, 7.104, 4.719], [-6.156, 3.55, 5.346], [3.079, 3.549, 5.348], [-3.078, 3.549, 5.355], [-1.544, 6.22, 5.344], [-1.543, 0.891, 5.36], [-0.01, 3.55, 5.349], [1.541, 6.215, 5.337], [1.55, 6.215, 7.221], [-1.548, 6.225, 7.229], [-0.013, 3.549, 7.239], [-6.157, 3.554, 7.238], [3.079, 3.546, 7.242], [-3.079, 3.542, 7.252], [-1.552, 0.889, 7.262], [-0.0, 5.345, 7.81], [1.531, 2.672, 7.842], [-4.625, 2.654, 7.858], [-3.066, 5.31, 7.866], [3.068, 5.312, 7.871], [-0.007, 0.008, 7.867], [-1.552, 2.661, 7.908], [0.021, 5.383, 9.665], [1.496, 2.712, 9.737], [-4.665, 2.635, 9.765], [-3.04, 5.3, 9.771], [0.04, 0.062, 9.762], [3.062, 5.264, 9.786], [-1.52, 2.686, 9.839], [-0.008, 3.64, 10.374], [-1.506, 6.241, 10.398], [-6.15, 3.622, 10.391], [3.118, 3.486, 10.388], [-1.576, 0.846, 10.438], [1.544, 6.186, 10.453], [-3.151, 3.51, 10.48], [-4.828, 4.592, 12.032], [-3.009, 1.837, 12.173], [5.32, 4.622, 12.283], [0.011, 4.929, 12.263], [3.408, 5.199, 12.524], [-1.982, 5.238, 12.509], [-4.786, 2.64, 12.53], [-0.388, 6.862, 12.528], [-1.024, 1.354, 12.596], [1.575, 3.587, 12.788], [-6.036, 4.041, 13.989], [-0.658, 4.014, 14.082], [-2.227, 2.626, 14.122], [6.195, 5.342, 14.098], [-0.284, 2.018, 14.218], [2.395, 6.638, 14.128], [-4.52, 5.266, 14.135], [0.815, 5.362, 14.166], [-5.678, 2.052, 14.172], [-3.024, 6.657, 14.175], [2.682, 4.575, 14.179], [-2.588, 4.638, 14.215], [1.96, 3.975, 15.99], [-1.078, 1.34, 15.909], [-0.322, 6.681, 15.94], [-3.395, 3.966, 15.967], [0.061, 4.675, 15.943], [-3.01, 1.98, 15.919], [-2.244, 7.339, 15.935], [-5.316, 4.644, 15.921], [-1.875, 5.344, 15.973], [-4.916, 2.66, 15.965], [3.515, 5.313, 15.917], [0.464, 2.694, 15.982], [-3.017, 6.662, 17.687], [-6.096, 4.012, 17.715], [2.359, 6.661, 17.687], [-0.707, 4.0, 17.718], [2.756, 4.679, 17.691], [-0.341, 2.0, 17.714], [0.435, 7.345, 17.708], [-2.638, 4.667, 17.725], [0.825, 5.345, 17.703], [-2.264, 2.673, 17.696], [-7.648, 2.678, 17.707], [-4.559, 5.336, 17.69], [-0.346, 6.674, 19.472], [-3.406, 4.011, 19.508], [-1.129, 1.324, 19.43], [1.989, 4.018, 19.481], [-2.269, 7.321, 19.482], [-5.314, 4.697, 19.478], [-3.056, 2.003, 19.467], [0.073, 4.686, 19.488], [3.504, 5.355, 19.468], [0.438, 2.689, 19.44], [-4.976, 2.693, 19.494], [-1.861, 5.333, 19.482], [2.367, 6.682, 21.249], [-0.707, 4.029, 21.246], [-6.137, 3.982, 21.141], [-2.997, 6.705, 21.322], [0.424, 7.303, 21.238], [-2.622, 4.713, 21.286], [-0.376, 2.007, 21.198], [2.774, 4.707, 21.238], [-7.63, 2.697, 21.207], [-4.578, 5.348, 21.282], [-2.269, 2.724, 21.189], [0.833, 5.318, 21.302]]}}], "notes_on_the_results": {"notes": ["the search could add or remove atoms at the chemical potentials given, as if from a reservoir, and the interface energy includes what that gained; had the two crystals been their only source, with pure elements left over, the same cells would give 2.16 J/m², or less if those elements reacted in turn", "the learned potential has this contact's own cell up to 5% from r²SCAN's, so its choice of cells, and the strain energy that the interface energy rests on, are less sure"]}, "run_times": ["structure search with the learned potential PET-MAD, 5 runs (219 to 284 atoms): 966 to 1,912 s each on 16 vCPUs (AMD EPYC, Intel Xeon).", "r²SCAN relaxation in our DFT code, 4 runs (219 to 284 atoms): 582 to 1,246 s each on 16 vCPUs (Intel Xeon).", "r²SCAN single point in our DFT code (284 atoms): 2,831 s on 16 vCPUs (Intel Xeon).", "r²SCAN single point in our DFT code, 3 runs (219 to 263 atoms): 368 to 393 s each on 16 vCPUs (Intel Xeon)."]}